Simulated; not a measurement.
{"formula": "Hf2Ni2Ga", "space_group": "P4/mbm", "property": "relaxed structure and formation energy", "method": {"name": "r²SCAN", "program": "dft", "known_error": "On alloys and other crystals with few anions or none in our tests, it missed measured formation enthalpies by 0.05 eV per atom and volumes by 1.5% on average. Its competing phases and elements may have used any of our builds. Put on one zero, their energies agreed within 0.13 meV per atom in nine of ten, but about one magnetic run in fifty ended in another state."}, "notes": ["A learned potential took the relaxation's first steps, and DFT finished it. No distortion of lower symmetry was looked for, except any that an order of spins or orbitals brings, so the crystal may be unstable against one.", "The values with spin–orbit coupling rest on a further run, with no atom moved. All the others leave it out.", "The hull is built from a list of measured and predicted phases of these elements, in the same method. Most of those were relaxed by a learned potential and then loosely by DFT, which in a few left the potential's cell as it was.", "In our tests the cohesive energies of 22 transition metals missed by 0.4 eV per atom on average, and a compound carries its elements' errors in proportion.", "The states at the Fermi level are averaged over about 0.1 eV.", "The formation energy is relative to hcp Hf, ferromagnetic fcc Ni and α-Ga.", "Our list of phases has no other structure of this formula, so none was compared."], "values": {"formation_energy_eV_per_atom": -0.571, "energy_above_hull_meV_per_atom": 33, "cohesive_energy_eV_per_atom": 5.54, "band_gap_eV": 0.0, "states_at_fermi_level_per_eV_per_atom": 0.56, "unenhanced_sommerfeld_coefficient_mJ_per_K2_per_mol_of_atoms": 1.31, "density_g_per_cm3": 11.54, "volume_Å3_per_atom": 15.66, "magnetic_order": "none", "formation_energy_with_spin_orbit_eV_per_atom": -0.574, "band_gap_with_spin_orbit_eV": 0.0, "states_at_fermi_level_with_spin_orbit_per_eV_per_atom": 0.58, "dimensions_of_bonding": 3, "is_polar": false, "nearest_neighbours_Å": {"Ni–Ni": 2.47, "Hf–Ni": 2.57, "Ni–Ga": 2.72}, "neighbours": {"Hf": "6 Ni (2 at 2.57 and 4 at 2.65 Å), 4 Ga at 3.04 Å and 3 Hf (2 at 3.28 and 1 at 3.35 Å)", "Ni": "1 Ni at 2.47 Å, 6 Hf (2 at 2.57 and 4 at 2.65 Å) and 2 Ga at 2.72 Å", "Ga": "4 Ni at 2.72 Å, 8 Hf at 3.04 Å and 2 Ga at 3.28 Å"}, "lowest_mixture_of_other_formulas": [{"formula": "HfNiGa", "space_group": "P-62m", "share_of_atoms": 0.6, "formation_energy_eV_per_atom": -0.672, "structure_is_from": "the Materials Project"}, {"formula": "HfNi", "space_group": "Cmcm", "share_of_atoms": 0.4, "formation_energy_eV_per_atom": -0.5, "structure_is_from": "the Materials Project"}], "energy_above_that_mixture_meV_per_atom": 33}, "structure": {"cell": {"a": 6.908, "c": 3.282}, "sites": [["Hf", "4g", 0.1712, 0.6712, 0], ["Ni", "4h", 0.3734, 0.8734, 0.5], ["Ga", "2b", 0, 0, 0.5]], "relaxed_in": "r²SCAN", "before_relaxation": {"source": "a calculated one from the Open Quantum Materials Database", "space_group": "P4/mbm", "cell": {"a": 6.947, "c": 3.3}, "sites": [["Hf", "4g", 0.1715, 0.6715, 0], ["Ni", "4h", 0.3735, 0.8735, 0.5], ["Ga", "2b", 0, 0, 0.5]]}}, "notes_on_the_results": {"notes": ["The relaxed crystal is itself among the listed phases, one built by analogy with a form of Hf₂Ni₂In.", "No lower state came from starting with parallel or opposed spins."]}, "run_times": {"relaxation_and_ground_state": ["The learned potential PET-OMat, first guess at the structure, which DFT may not use (10 atoms): 7 s on 4 vCPUs (AMD EPYC).", "r²SCAN single point, 11 runs: from 12 s (10 atoms, 275 k-points, light settings) to 49 s (20 atoms, 108 k-points, spin-polarised, light settings) on 4 vCPUs (AMD EPYC), summing to 5.0 min.", "r²SCAN single point (20 atoms, 108 k-points, spin-polarised, light settings): 12 s on 16 vCPUs (AMD EPYC).", "r²SCAN relaxation (10 atoms, 252 k-points, 4 steps): 24 s on 4 vCPUs (AMD EPYC).", "r²SCAN relaxation (10 atoms, 550 k-points, 4 steps): 13 s on 16 vCPUs (AMD EPYC).", "r²SCAN single point with band energies (10 atoms, 256 k-points, bands at 158 k-points): 10 s on 16 vCPUs (AMD EPYC).", "r²SCAN single point with density of states (10 atoms, 108 k-points, 864-point k-mesh for the density of states): 22 s on 4 vCPUs (AMD EPYC).", "r²SCAN+SOC single point with density of states (10 atoms, 108 k-points, 864-point k-mesh for the density of states): 25 s on 16 vCPUs (AMD EPYC).", "Together these used 40 vCPU-minutes."]}}